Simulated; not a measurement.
{"material": "NiSb₂ on SiGe(001)", "family": "metallic compounds on silicon and germanium", "design": {"semiconductor": "SiGe", "face": "(001)", "contact": "NiSb2"}, "name": "NiSb₂ on SiGe(001)", "semiconductor": "SiGe", "semiconductor_face": "(001)", "contact": "NiSb2", "contact_structure": "relaxed from COD 9012553", "contact_space_group": "Pnnm", "spin": "none, so any magnetic order is left out", "terminating_element": null, "segregated_element": null, "method": "Periodic cells of alternating semiconductor and contact, each with two interfaces and its own orientation of the contact, which takes the strain. The learned potential PET-MAD chose each cell's endings and arrangement. Our DFT code then relaxed all but the semiconductor's middle in r²SCAN (PAW, 480 eV). A barrier joins r²SCAN's Fermi level to the bulk's HSE06 band edges through the electrostatic potential in that middle, with spin–orbit coupling in the valence edge. It and the interface energy are means of the cell's two interfaces. The interface energy is against the bulk semiconductor and the strained contact, whose strain energy is the learned potential's, at the chemical potentials given, which are in the middle of any range that is left free, and against the pure element for any added atoms. That with no reservoir has each cell at the potentials that favour it least, of those that the two crystals allow. A relaxation has settled once its forces are under 0.12 eV/Å and the next step promises under 0.03 eV, or once they are under 0.35 eV/Å and two steps have gained under 0.03 eV.", "check_against_measurements": {"summary": "This method failed its comparison with measurements on such contacts. Against published barriers of 12 compound contacts on Si and Ge, half of them sputtered nitrides and most with one reading, it was 0.30 eV off (root mean square). The difference between two contacts was 0.36 eV off, which is worse than the 0.26 eV of predicting none, and had the right sign in only 7 of 18 pairs that differ by 0.2 eV or more. Three of the nitrides, including the worst miss, had an amorphous layer at the interface, which the calculation lacks, but it fails without them too. SiGe and interface energies are unchecked. So these values are this method's, and aren't known to be a real contact's.", "properties": {}}, "notes": ["every interface is clean and at 0 K; the search lets the outer 3 to 4 Å of each crystal mix, which for a reactive metal can take up most or all of the contact, as that may be only 11 Å thick", "the search is short and can miss the lowest arrangement, and the barriers have no image lowering or band bending", "the k-mesh is shifted to leave out the zone's centre, so states at a band's very edge aren't sampled; a negative barrier means that the Fermi level lies in the band, and its size is rough", "VASP supplied the band edges' small steps from the k-mesh to the true extrema, and the spin–orbit shift", "SiGe is an ordered crystal, which stands for the alloy with equal parts"], "electron_barrier_eV": 0.78, "hole_barrier_eV": 0.25, "hse06_band_gap_eV": 1.03, "interface_energy_J_per_m2": 0.76, "interface_energy_with_no_reservoir_J_per_m2": 0.86, "values_are": "means over the cells", "cells_without_a_result": 0, "barrier_standard_error_eV": 0.1, "barrier_standard_error_is": "from the 0.14 eV by which such a contact's cells usually scatter", "chemical_potentials_against_the_elements_eV": {"Si": 0.01, "Ge": 0.01, "Ni": -0.3, "Sb": -0.14}, "cells": [{"contact_face": "(110)", "contact_strains_percent": [1.3, -4.0], "area_angstrom2": 61.5, "formula": "Ge36Ni16Sb28Si36", "electron_barrier_eV": 0.8, "hole_barrier_eV": 0.24, "interface_energy_J_per_m2": 0.56, "k_mesh": [4, 4, 1], "largest_force_eV_per_angstrom": 0.078, "relaxation_settled": true, "thickest_mixed_layer_angstrom": 0.0, "contact_atoms": 44, "contact_atoms_over_3.6_angstrom_from_the_semiconductors": 26, "structure_from_the_learned_potential": {"lattice_angstrom": [[7.841, 0.0, 0.0], [0.0, 7.841, 0.0], [0.003, 0.207, 39.513]], "species": ["Sb", "Sb", "Sb", "Sb", "Sb", "Sb", "Ni", "Ni", "Ni", "Ni", "Sb", "Sb", "Si", "Si", "Si", "Si", "Ge", "Ge", "Ge", "Ge", "Si", "Si", "Si", "Si", "Ge", "Ge", "Ge", "Ge", "Si", "Si", "Si", "Si", "Ge", "Ge", "Ge", "Ge", "Si", "Si", "Si", "Si", "Ge", "Ge", "Ge", "Ge", "Si", "Si", "Si", "Si", "Ge", "Ge", "Ge", "Ge", "Si", "Si", "Si", "Si", "Ge", "Ge", "Ge", "Ge", "Si", "Si", "Si", "Si", "Ge", "Ge", "Ge", "Ge", "Si", "Si", "Si", "Si", "Ge", "Ge", "Ge", "Ge", "Si", "Si", "Si", "Si", "Ge", "Ge", "Ge", "Ge", "Sb", "Sb", "Ni", "Ni", "Ni", "Ni", "Sb", "Sb", "Sb", "Sb", "Sb", "Sb", "Sb", "Sb", "Ni", "Ni", "Ni", "Ni", "Sb", "Sb", "Sb", "Sb", "Sb", "Sb", "Sb", "Sb", "Ni", "Ni", "Ni", "Ni", "Sb", "Sb"], "cartesian_positions_angstrom": [[7.838, 0.687, -16.137], [3.918, 0.687, -16.137], [7.841, 3.408, -15.226], [3.92, 3.408, -15.226], [1.959, 5.967, -14.193], [5.88, 5.967, -14.193], [7.841, 7.523, -13.861], [3.92, 7.523, -13.861], [1.961, 3.61, -13.459], [5.881, 3.61, -13.459], [5.881, 1.135, -13.148], [1.96, 1.135, -13.148], [3.922, 3.837, -12.076], [7.842, 3.837, -12.076], [7.841, 0.023, -11.633], [3.92, 0.023, -11.632], [7.842, 5.745, -10.486], [3.922, 5.745, -10.485], [7.843, 2.067, -10.37], [3.922, 2.067, -10.369], [1.961, 5.848, -9.072], [5.882, 5.848, -9.072], [1.961, 1.998, -8.999], [5.882, 1.998, -8.999], [1.962, 7.829, -7.669], [5.881, 7.829, -7.669], [5.882, 3.938, -7.607], [1.962, 3.938, -7.607], [3.921, 3.929, -6.229], [3.921, -0.007, -6.261], [0.0, 3.929, -6.229], [-0.0, -0.007, -6.262], [3.921, 5.881, -4.852], [3.921, 1.96, -4.852], [0.0, 5.881, -4.852], [0.0, 1.96, -4.852], [5.881, 1.96, -3.465], [5.881, 5.881, -3.465], [1.96, 1.96, -3.465], [1.96, 5.881, -3.465], [5.881, 3.921, -2.079], [5.881, 0.0, -2.079], [1.96, 3.921, -2.079], [1.96, 0.0, -2.079], [0.0, 0.0, -0.693], [0.0, 3.921, -0.693], [3.921, 0.0, -0.693], [3.921, 3.921, -0.693], [0.0, 1.96, 0.693], [0.0, 5.881, 0.693], [3.921, 1.96, 0.693], [3.921, 5.881, 0.693], [1.96, 5.881, 2.079], [1.96, 1.96, 2.079], [5.881, 5.881, 2.079], [5.881, 1.96, 2.079], [1.96, 0.0, 3.465], [1.96, 3.921, 3.465], [5.881, 0.0, 3.465], [5.881, 3.921, 3.465], [3.921, 3.921, 4.852], [3.921, 0.0, 4.852], [7.841, 3.921, 4.852], [7.841, 0.0, 4.852], [3.921, 5.887, 6.262], [3.92, 1.953, 6.228], [7.842, 5.887, 6.261], [7.841, 1.953, 6.227], [1.959, 1.946, 7.608], [5.88, 1.946, 7.607], [5.881, 5.89, 7.669], [1.959, 5.89, 7.669], [5.881, 3.881, 8.998], [1.961, 3.881, 8.999], [5.881, 0.033, 9.065], [1.961, 0.033, 9.065], [7.842, 3.808, 10.383], [3.921, 3.808, 10.384], [-0.001, 0.139, 10.48], [3.92, 0.14, 10.481], [7.835, 5.856, 11.599], [3.914, 5.857, 11.599], [7.838, 2.021, 12.058], [3.917, 2.021, 12.059], [5.877, 4.724, 13.244], [1.956, 4.724, 13.244], [1.955, 2.258, 13.566], [5.876, 2.258, 13.566], [7.836, 6.173, 13.926], [3.915, 6.173, 13.926], [1.956, 7.735, 14.27], [5.876, 7.735, 14.27], [3.916, 2.455, 15.312], [7.836, 2.455, 15.312], [7.838, 5.176, 16.202], [3.918, 5.176, 16.202], [5.877, -0.034, 17.144], [1.956, -0.034, 17.144], [5.878, 5.4, 17.834], [1.957, 5.4, 17.834], [3.916, 1.481, 17.724], [7.837, 1.481, 17.724], [5.877, 2.977, 18.353], [1.957, 2.977, 18.353], [3.917, 5.577, 19.506], [7.838, 5.577, 19.506], [3.92, 0.494, 20.079], [7.84, 0.494, 20.08], [5.88, 3.103, 21.245], [1.96, 3.103, 21.245], [5.881, 0.68, 21.748], [1.96, 0.68, 21.748], [3.919, 4.598, 21.865], [7.84, 4.598, 21.865], [5.88, 6.113, 22.442], [1.96, 6.113, 22.442]]}, "structure_relaxed_in_r2scan": {"lattice_angstrom": [[7.841, 0.0, 0.0], [0.0, 7.841, 0.0], [-0.003, 0.08, 39.508]], "species": ["Sb", "Sb", "Sb", "Sb", "Sb", "Sb", "Ni", "Ni", "Ni", "Ni", "Sb", "Sb", "Si", "Si", "Si", "Si", "Ge", "Ge", "Ge", "Ge", "Si", "Si", "Si", "Si", "Ge", "Ge", "Ge", "Ge", "Si", "Si", "Si", "Si", "Ge", "Ge", "Ge", "Ge", "Si", "Si", "Si", "Si", "Ge", "Ge", "Ge", "Ge", "Si", "Si", "Si", "Si", "Ge", "Ge", "Ge", "Ge", "Si", "Si", "Si", "Si", "Ge", "Ge", "Ge", "Ge", "Si", "Si", "Si", "Si", "Ge", "Ge", "Ge", "Ge", "Si", "Si", "Si", "Si", "Ge", "Ge", "Ge", "Ge", "Si", "Si", "Si", "Si", "Ge", "Ge", "Ge", "Ge", "Sb", "Sb", "Ni", "Ni", "Ni", "Ni", "Sb", "Sb", "Sb", "Sb", "Sb", "Sb", "Sb", "Sb", "Ni", "Ni", "Ni", "Ni", "Sb", "Sb", "Sb", "Sb", "Sb", "Sb", "Sb", "Sb", "Ni", "Ni", "Ni", "Ni", "Sb", "Sb"], "cartesian_positions_angstrom": [[7.841, 0.746, -16.088], [3.92, 0.746, -16.088], [7.841, 3.498, -15.247], [3.92, 3.498, -15.247], [1.961, 5.931, -14.182], [5.881, 5.931, -14.182], [7.842, 7.495, -13.847], [3.921, 7.495, -13.847], [1.96, 3.595, -13.488], [5.88, 3.595, -13.488], [5.881, 1.129, -13.188], [1.96, 1.129, -13.188], [3.92, 3.826, -12.094], [7.841, 3.826, -12.093], [7.841, 0.018, -11.618], [3.92, 0.018, -11.618], [7.841, 5.724, -10.496], [3.921, 5.723, -10.498], [7.841, 2.085, -10.379], [3.921, 2.085, -10.379], [1.961, 5.837, -9.077], [5.88, 5.837, -9.077], [1.961, 1.99, -9.001], [5.881, 1.99, -9.001], [1.961, 7.822, -7.675], [5.882, 7.822, -7.675], [5.881, 3.93, -7.608], [1.96, 3.93, -7.608], [3.921, 3.928, -6.227], [3.921, -0.009, -6.266], [0.0, 3.928, -6.227], [0.001, -0.009, -6.266], [3.921, 5.881, -4.852], [3.921, 1.96, -4.852], [0.0, 5.881, -4.852], [0.0, 1.96, -4.852], [5.881, 1.96, -3.465], [5.881, 5.881, -3.465], [1.96, 1.96, -3.465], [1.96, 5.881, -3.465], [5.881, 3.921, -2.079], [5.881, 0.0, -2.079], [1.96, 3.921, -2.079], [1.96, 0.0, -2.079], [0.0, 0.0, -0.693], [0.0, 3.921, -0.693], [3.921, 0.0, -0.693], [3.921, 3.921, -0.693], [0.0, 1.96, 0.693], [0.0, 5.881, 0.693], [3.921, 1.96, 0.693], [3.921, 5.881, 0.693], [1.96, 5.881, 2.079], [1.96, 1.96, 2.079], [5.881, 5.881, 2.079], [5.881, 1.96, 2.079], [1.96, 0.0, 3.465], [1.96, 3.921, 3.465], [5.881, 0.0, 3.465], [5.881, 3.921, 3.465], [3.921, 3.921, 4.852], [3.921, 0.0, 4.852], [7.841, 3.921, 4.852], [7.841, 0.0, 4.852], [3.921, 5.89, 6.266], [3.921, 1.956, 6.227], [7.841, 5.89, 6.267], [7.842, 1.956, 6.228], [1.961, 1.955, 7.609], [5.88, 1.955, 7.609], [5.88, 5.896, 7.677], [1.961, 5.896, 7.677], [5.881, 3.89, 9.008], [1.96, 3.89, 9.008], [5.882, 0.047, 9.073], [1.96, 0.047, 9.073], [7.841, 3.802, 10.394], [3.92, 3.803, 10.393], [-0.0, 0.162, 10.493], [3.921, 0.161, 10.491], [7.841, 5.872, 11.603], [3.92, 5.872, 11.602], [7.839, 2.044, 12.079], [3.919, 2.044, 12.079], [5.88, 4.76, 13.294], [1.959, 4.76, 13.294], [1.958, 2.301, 13.593], [5.879, 2.301, 13.593], [7.84, 6.239, 13.93], [3.919, 6.239, 13.93], [1.959, 7.802, 14.27], [5.879, 7.802, 14.27], [3.918, 2.413, 15.336], [7.839, 2.413, 15.336], [7.839, 5.175, 16.173], [3.918, 5.175, 16.173], [5.879, -0.052, 17.172], [1.958, -0.052, 17.172], [5.878, 5.376, 17.809], [1.958, 5.376, 17.809], [3.918, 1.46, 17.761], [7.839, 1.46, 17.761], [5.878, 2.962, 18.349], [1.958, 2.962, 18.349], [3.918, 5.557, 19.481], [7.839, 5.557, 19.481], [3.918, 0.486, 20.115], [7.839, 0.486, 20.115], [5.878, 3.073, 21.247], [1.958, 3.073, 21.247], [5.878, 0.658, 21.787], [1.958, 0.658, 21.787], [3.918, 4.572, 21.837], [7.839, 4.572, 21.836], [5.878, 6.079, 22.422], [1.958, 6.079, 22.422]]}}, {"contact_face": "(010)", "contact_strains_percent": [6.8, -4.5], "area_angstrom2": 61.5, "formula": "Ge36Ni15Sb24Si40", "electron_barrier_eV": 0.77, "hole_barrier_eV": 0.27, "interface_energy_J_per_m2": 0.96, "k_mesh": [6, 2, 1], "largest_force_eV_per_angstrom": 0.087, "relaxation_settled": true, "thickest_mixed_layer_angstrom": 0.0, "contact_atoms": 39, "contact_atoms_over_3.6_angstrom_from_the_semiconductors": 25, "structure_from_the_learned_potential": {"lattice_angstrom": [[3.921, 3.921, 0.0], [-7.841, 7.841, 0.0], [-5.247, 2.557, 39.493]], "species": ["Ni", "Ni", "Ni", "Sb", "Sb", "Sb", "Sb", "Sb", "Sb", "Ni", "Ni", "Ni", "Si", "Si", "Si", "Si", "Ge", "Ge", "Ge", "Ge", "Si", "Si", "Si", "Si", "Ge", "Ge", "Ge", "Ge", "Si", "Si", "Si", "Si", "Ge", "Ge", "Ge", "Ge", "Si", "Si", "Si", "Si", "Ge", "Ge", "Ge", "Ge", "Si", "Si", "Si", "Si", "Ge", "Ge", "Ge", "Ge", "Si", "Si", "Si", "Si", "Ge", "Ge", "Ge", "Ge", "Si", "Si", "Si", "Si", "Ge", "Ge", "Ge", "Ge", "Si", "Si", "Si", "Si", "Ge", "Ge", "Ge", "Ge", "Si", "Si", "Si", "Si", "Ge", "Ge", "Ge", "Ge", "Si", "Si", "Si", "Si", "Ni", "Ni", "Ni", "Sb", "Sb", "Sb", "Sb", "Sb", "Sb", "Ni", "Ni", "Ni", "Sb", "Sb", "Sb", "Sb", "Sb", "Sb", "Ni", "Ni", "Ni", "Sb", "Sb", "Sb", "Sb", "Sb", "Sb"], "cartesian_positions_angstrom": [[-0.27, 7.397, -16.011], [-2.839, 10.084, -15.94], [2.427, 4.79, -15.833], [-1.791, 3.258, -15.079], [-4.314, 5.9, -15.138], [-6.908, 8.822, -14.981], [-3.366, 8.911, -13.679], [-1.212, 6.854, -13.661], [1.943, 3.68, -13.494], [-5.903, 7.204, -13.413], [-1.844, 4.56, -13.041], [-3.623, 6.273, -12.768], [-7.56, 7.75, -11.93], [-0.108, 3.975, -11.88], [-3.555, 3.938, -11.85], [-4.754, 7.836, -11.589], [0.027, 1.946, -10.534], [0.095, 5.899, -10.419], [-4.037, 9.833, -10.388], [-3.92, 5.843, -10.38], [-1.887, 1.942, -9.048], [-2.014, 9.751, -9.058], [-1.909, 5.915, -9.052], [1.887, 2.013, -8.994], [-1.927, 3.928, -7.67], [-5.904, 7.83, -7.669], [-1.96, 7.832, -7.614], [1.957, 3.95, -7.599], [3.927, 3.916, -6.238], [-0.006, 3.932, -6.233], [-3.896, 3.922, -6.257], [-3.942, 7.837, -6.254], [0.0, 1.96, -4.852], [0.0, 5.881, -4.852], [-3.921, 5.881, -4.852], [-3.921, 9.802, -4.852], [-1.96, 9.802, -3.465], [1.96, 1.96, -3.465], [-1.96, 1.96, -3.465], [-1.96, 5.881, -3.465], [-5.881, 7.841, -2.079], [1.96, 3.921, -2.079], [-1.96, 3.921, -2.079], [-1.96, 7.841, -2.079], [-3.921, 3.921, -0.693], [-3.921, 7.841, -0.693], [3.921, 3.921, -0.693], [0.0, 3.921, -0.693], [-3.921, 5.881, 0.693], [-3.921, 9.802, 0.693], [0.0, 1.96, 0.693], [0.0, 5.881, 0.693], [-1.96, 1.96, 2.079], [-1.96, 5.881, 2.079], [-5.881, 5.881, 2.079], [1.96, 1.96, 2.079], [-1.96, 3.921, 3.465], [-1.96, 7.841, 3.465], [-5.881, 7.841, 3.465], [1.96, 3.921, 3.465], [3.921, 3.921, 4.852], [0.0, 3.921, 4.852], [0.0, 7.841, 4.852], [-3.921, 7.841, 4.852], [0.006, 1.959, 6.248], [0.014, 5.882, 6.244], [-3.923, 5.878, 6.243], [-3.937, 9.8, 6.238], [-1.981, 9.804, 7.616], [-1.951, 5.87, 7.623], [-1.948, 1.978, 7.649], [-5.884, 9.773, 7.654], [-1.986, 7.84, 8.982], [1.974, 3.917, 9.009], [-1.943, 3.942, 9.061], [-5.885, 7.8, 9.061], [-3.971, 3.991, 10.38], [-3.948, 11.702, 10.443], [-3.896, 7.757, 10.435], [0.054, 3.971, 10.45], [0.043, 1.951, 11.766], [-0.028, 5.995, 11.776], [-3.93, 9.695, 11.805], [-3.902, 5.846, 11.924], [-1.952, 2.785, 12.975], [-5.892, 9.427, 13.228], [-5.932, 5.98, 13.273], [-1.864, 5.594, 13.318], [-0.39, 1.648, 14.151], [-6.505, 7.721, 14.43], [-1.309, 3.937, 14.791], [-1.712, 7.846, 14.882], [2.966, 3.154, 15.044], [0.905, 5.303, 15.065], [-2.926, 4.932, 16.367], [-0.005, 2.33, 16.519], [-5.202, 7.647, 16.464], [-2.815, 7.36, 17.217], [-0.269, 4.777, 17.317], [-5.421, 10.05, 17.391], [2.178, 4.608, 18.207], [-0.45, 7.157, 18.195], [-2.962, 9.812, 18.108], [-6.274, 9.126, 19.595], [-1.098, 3.944, 19.567], [-3.666, 6.568, 19.555], [-0.894, 1.508, 20.437], [-3.524, 4.136, 20.438], [-6.078, 6.692, 20.439], [-4.594, 10.804, 21.279], [0.588, 5.626, 21.303], [-2.036, 8.196, 21.321], [-0.076, 2.352, 22.67], [-2.625, 4.98, 22.681], [-5.277, 7.493, 22.772]]}, "structure_relaxed_in_r2scan": {"lattice_angstrom": [[3.921, 3.921, 0.0], [-7.841, 7.841, 0.0], [-5.267, 2.564, 39.377]], "species": ["Ni", "Ni", "Ni", "Sb", "Sb", "Sb", "Sb", "Sb", "Sb", "Ni", "Ni", "Ni", "Si", "Si", "Si", "Si", "Ge", "Ge", "Ge", "Ge", "Si", "Si", "Si", "Si", "Ge", "Ge", "Ge", "Ge", "Si", "Si", "Si", "Si", "Ge", "Ge", "Ge", "Ge", "Si", "Si", "Si", "Si", "Ge", "Ge", "Ge", "Ge", "Si", "Si", "Si", "Si", "Ge", "Ge", "Ge", "Ge", "Si", "Si", "Si", "Si", "Ge", "Ge", "Ge", "Ge", "Si", "Si", "Si", "Si", "Ge", "Ge", "Ge", "Ge", "Si", "Si", "Si", "Si", "Ge", "Ge", "Ge", "Ge", "Si", "Si", "Si", "Si", "Ge", "Ge", "Ge", "Ge", "Si", "Si", "Si", "Si", "Ni", "Ni", "Ni", "Sb", "Sb", "Sb", "Sb", "Sb", "Sb", "Ni", "Ni", "Ni", "Sb", "Sb", "Sb", "Sb", "Sb", "Sb", "Ni", "Ni", "Ni", "Sb", "Sb", "Sb", "Sb", "Sb", "Sb"], "cartesian_positions_angstrom": [[-0.229, 7.397, -15.978], [-2.83, 10.055, -15.872], [2.464, 4.803, -15.832], [-1.78, 3.252, -15.054], [-4.283, 5.858, -15.087], [-6.884, 8.892, -14.882], [-3.286, 8.91, -13.625], [-1.161, 6.84, -13.648], [1.91, 3.706, -13.513], [-5.926, 7.185, -13.399], [-1.874, 4.581, -13.019], [-3.585, 6.318, -12.749], [-7.574, 7.742, -11.929], [-0.143, 3.987, -11.856], [-3.548, 3.918, -11.808], [-4.759, 7.849, -11.593], [0.018, 1.944, -10.542], [0.067, 5.902, -10.387], [-4.046, 9.829, -10.387], [-3.917, 5.862, -10.383], [-1.898, 1.932, -9.037], [-2.022, 9.741, -9.054], [-1.924, 5.914, -9.023], [1.876, 2.012, -8.992], [-1.938, 3.92, -7.664], [-5.912, 7.828, -7.674], [-1.957, 7.835, -7.602], [1.951, 3.942, -7.592], [3.923, 3.913, -6.237], [-0.011, 3.932, -6.231], [-3.898, 3.92, -6.248], [-3.946, 7.837, -6.255], [0.0, 1.96, -4.852], [0.0, 5.881, -4.852], [-3.921, 5.881, -4.852], [-3.921, 9.802, -4.852], [-1.96, 9.802, -3.465], [1.96, 1.96, -3.465], [-1.96, 1.96, -3.465], [-1.96, 5.881, -3.465], [-5.881, 7.841, -2.079], [1.96, 3.921, -2.079], [-1.96, 3.921, -2.079], [-1.96, 7.841, -2.079], [-3.921, 3.921, -0.693], [-3.921, 7.841, -0.693], [3.921, 3.921, -0.693], [0.0, 3.921, -0.693], [-3.921, 5.881, 0.693], [-3.921, 9.802, 0.693], [0.0, 1.96, 0.693], [0.0, 5.881, 0.693], [-1.96, 1.96, 2.079], [-1.96, 5.881, 2.079], [-5.881, 5.881, 2.079], [1.96, 1.96, 2.079], [-1.96, 3.921, 3.465], [-1.96, 7.841, 3.465], [-5.881, 7.841, 3.465], [1.96, 3.921, 3.465], [3.921, 3.921, 4.852], [0.0, 3.921, 4.852], [0.0, 7.841, 4.852], [-3.921, 7.841, 4.852], [0.004, 1.958, 6.25], [0.017, 5.884, 6.245], [-3.92, 5.879, 6.246], [-3.934, 9.803, 6.235], [-1.98, 9.81, 7.616], [-1.944, 5.878, 7.624], [-1.948, 1.985, 7.655], [-5.88, 9.777, 7.646], [-1.98, 7.848, 8.981], [1.97, 3.916, 9.003], [-1.943, 3.955, 9.07], [-5.879, 7.812, 9.057], [-3.971, 4.004, 10.385], [-3.949, 11.721, 10.422], [-3.889, 7.772, 10.431], [0.062, 3.98, 10.453], [0.022, 1.953, 11.783], [-0.026, 6.006, 11.784], [-3.937, 9.727, 11.784], [-3.901, 5.859, 11.94], [-1.967, 2.786, 12.996], [-5.874, 9.419, 13.204], [-5.945, 6.019, 13.256], [-1.856, 5.613, 13.33], [-0.435, 1.613, 14.153], [-6.532, 7.749, 14.426], [-1.301, 3.96, 14.795], [-1.743, 7.887, 14.92], [2.972, 3.104, 15.052], [0.901, 5.222, 15.025], [-3.002, 4.912, 16.292], [0.028, 2.31, 16.492], [-5.206, 7.646, 16.466], [-2.836, 7.327, 17.246], [-0.246, 4.781, 17.28], [-5.43, 10.018, 17.388], [2.202, 4.596, 18.146], [-0.452, 7.153, 18.165], [-2.98, 9.791, 18.099], [-6.296, 9.119, 19.571], [-1.087, 3.916, 19.521], [-3.679, 6.536, 19.547], [-0.898, 1.505, 20.396], [-3.496, 4.105, 20.397], [-6.086, 6.694, 20.399], [-4.592, 10.826, 21.221], [0.612, 5.619, 21.272], [-2.006, 8.209, 21.25], [-0.072, 2.328, 22.645], [-2.626, 4.984, 22.627], [-5.266, 7.509, 22.698]]}}], "notes_on_the_results": {"notes": ["the search could add or remove atoms at the chemical potentials given, as if from a reservoir, and the interface energy includes what that gained; had the two crystals been their only source, with pure elements left over, the same cells would give 0.86 J/m², or less if those elements reacted in turn"]}, "run_times": ["structure search with the learned potential PET-MAD, 4 runs (115 to 170 atoms): 449 to 707 s each on 16 vCPUs (AMD EPYC).", "r²SCAN relaxation in our DFT code, 2 runs (115 to 116 atoms): 118 to 134 s each on 16 vCPUs (AMD EPYC).", "r²SCAN single point in our DFT code (116 atoms): 628 s on 16 vCPUs (AMD EPYC).", "r²SCAN single point in our DFT code (115 atoms): 125 s on 16 vCPUs (AMD EPYC)."]}